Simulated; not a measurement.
{"formula": "Ir2Al8Si", "space_group": "C2/m", "property": "orbital make-up of the electronic states", "method": {"name": "r²SCAN, with Löwdin's projections of the states", "program": "our DFT code", "known_error": "In our tests on 61 crystals, our DFT code and VASP agreed within 0.05 eV on a centre and 1 point on a share nine times in ten, but another choice of orbitals often changes a share by 10 to 60% of itself, and typically moves a centre by 0.1 eV, or by 0.3 for an early metal's d and 0.7 for a metal's p."}, "notes": ["Our DFT code projects the states on free atoms' orbitals, made orthogonal by Löwdin's method, and our own script averages over energy, so counts and shares are approximate.", "A shell's centre is the mean energy of the middle 80% of its filled states, over all its element's atoms, and its marks are the means around their 10% and 90% points. Its count includes its share of the bonds, so a formally empty shell has one too.", "Energies are from the Fermi level, and states are counted down to −12 eV, or −17 for Al 3p and Si 3p. A shell may have gaps between its marks, so its centre is a mean and needn't be a level. Weight in a distant band can pull a mark far out, and the centre too.", "Densities of states are of both spins, and are converged to about 5%, except beside narrow peaks and in dips. Those at the Fermi level are averaged over about 0.1 eV, so beside a steep edge they take in its tail.", "The rest of the states lies in shells that aren't named, such as most elements' outer s, or in no orbital, as between the atoms. Most metals' empty p shells aren't projected on, so their neighbours' counts and shares take in part of that weight.", "These states are calculated without spin–orbit coupling, which would split Ir 5d."], "structure": {"cell": {"a": 6.921, "b": 14.112, "c": 4.681, "beta": 132.64}, "sites": [["Ir", "4g", 0, 0.3426, 0], ["Al", "4h", 0, 0.1006, 0.5], ["Al", "4i", 0.4398, 0, 0.1896], ["Al", "8j", 0.2476, 0.3159, 0.7442], ["Si", "2a", 0, 0, 0]], "relaxed_in": "r²SCAN", "starting_structure": "a calculated one from the Alexandria database"}, "values": {"filled_shells": {"Ir 5d": {"electrons_per_atom": 8.2, "centre_eV": -3.67, "lower_mark_eV": -5.6, "upper_mark_eV": -2.0}, "Al 3p": {"electrons_per_atom": 2.1, "centre_eV": -4.54, "lower_mark_eV": -9.2, "upper_mark_eV": -1.0}, "Si 3p": {"electrons_per_atom": 2.8, "centre_eV": -4.1, "lower_mark_eV": -8.5, "upper_mark_eV": -1.0}}, "states_at_the_fermi_level_per_eV_per_atom": 0.21, "mean_states_per_eV_per_atom_in_ranges_from_the_fermi_level": {"−1.5 to 0 eV": 0.29, "−0.3 to 0 eV": 0.22, "0 to 0.3 eV": 0.24, "0 to 1.5 eV": 0.2}, "shares_at_the_fermi_level_percent": {"Al 3p": 56, "Ir 5d": 12, "Si 3p": 11, "the rest": 22}, "states_at_the_fermi_level_per_eV_per_atom_of_its_element": {"Ir 5d": 0.14, "Al 3p": 0.16, "Si 3p": 0.25}}, "ground_state": {"method": "r²SCAN", "program": "our DFT code", "energy_above_hull_meV_per_atom": 54, "magnetic_order": "none"}, "notes_on_the_results": {"notes": ["Within 1.5 eV of the Fermi level the density of states, per eV and atom and averaged over about 0.1 eV, is highest (0.44) at the lower end of that range. Within 1.5 eV of the Fermi level it is lowest (0.083) at +0.95 eV."]}, "run_times": {"this_property": ["Our DFT code, r²SCAN single point with density of states (11 atoms, 8×8×8 k-mesh, 15×15×15 k-mesh for the density of states): 38 s on 16 vCPUs (AMD EPYC)."]}}